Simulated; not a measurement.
{"material": "amorphous Ga₄₁In₃₂Zn₂₇ oxide", "nominal_atomic_percent": {"Ga": 17.34, "In": 13.53, "O": 57.72, "Zn": 11.42}, "how_its_cells_were_made": "The learned potential PET-MAD-S 1.6 cooled 6 melts of about 99 atoms (starting temperature 3200 to 3500 K) at 70 to 78 K/ps, with its pressure corrected to DFT's, to 45% of their starting temperature, and then to 300 K in a few ps. VASP, in r²SCAN+rVV10 without spin, then relaxed each glass's atoms and volume at 0 K. Springs kept the hot anions from pairing. So fast a quench leaves more disorder than a real glass has, and the composition may really crystallise or unmix.", "cell": "Number 5 of 6. One cell's values scatter about the glass's.", "atoms_in_the_cell": {"Ga": 18, "In": 14, "O": 60, "Zn": 12}, "structure": {"method": "A learned potential's quench, last relaxed in r²SCAN+rVV10 by our DFT code.", "cubic_cell_side_angstrom": 10.879, "positions_angstrom": {"Ga": [[5.05, 7.21, 2.21], [4.93, 2.67, 9.11], [8.61, 9.81, 4.58], [9.95, 1.16, 1.78], [7.66, 8.52, 1.9], [10.62, 4.25, 0.78], [6.46, 4.75, 3.44], [1.86, 5.84, 2.27], [7.87, 0.24, 10.82], [2.44, 2.8, 0.45], [7.41, 3.49, 0.49], [0.94, 10.66, 4.03], [9.47, 6.02, 3.26], [5.97, 2.25, 5.58], [8.31, 7.79, 7.37], [10.83, 8.58, 2.3], [2.04, 1.55, 5.89], [0.88, 10.31, 0.12]], "In": [[3.04, 9.12, 5.77], [6.65, 7.69, 10.02], [3.53, 5.58, 10.43], [0.47, 3.57, 7.79], [9.53, 1.94, 5.02], [6.08, 7.47, 5.62], [2.56, 0.33, 8.74], [8.79, 4.82, 6.11], [10.46, 10.54, 7.46], [5.73, 10.34, 8.13], [7.83, 2.06, 8.01], [4.59, 10.42, 0.41], [3.87, 4.59, 6.11], [1.2, 6.76, 7.81]], "O": [[5.1, 9.03, 9.85], [5.37, 6.11, 9.46], [1.61, 1.39, 10.48], [7.64, 0.2, 9.01], [1.34, 10.67, 6.13], [9.99, 1.7, 7.99], [8.77, 4.74, 0.39], [8.52, 7.1, 9.25], [3.67, 9.69, 7.69], [7.37, 6.18, 6.75], [4.47, 0.89, 9.44], [1.77, 4.61, 0.7], [0.08, 2.7, 1.78], [3.48, 2.43, 5.3], [0.79, 1.62, 4.41], [6.61, 2.91, 9.82], [6.35, 3.59, 2.02], [10.81, 5.47, 2.17], [2.64, 9.92, 0.58], [5.73, 6.44, 3.73], [8.22, 4.87, 3.91], [5.06, 9.23, 5.29], [1.48, 7.64, 2.76], [7.78, 2.79, 5.81], [8.17, 4.12, 8.08], [3.03, 2.26, 2.09], [5.4, 3.87, 4.7], [3.69, 3.53, 10.17], [1.61, 7.68, 6.02], [0.84, 10.13, 9.08], [10.07, 8.45, 7.45], [4.72, 9.03, 2.24], [8.13, 8.27, 5.49], [0.39, 10.58, 2.17], [8.05, 9.21, 0.22], [7.34, 9.69, 3.25], [10.52, 3.6, 5.79], [10.76, 3.69, 9.85], [6.31, 0.38, 1.03], [10.21, 6.21, 4.96], [9.19, 7.66, 2.46], [2.6, 6.97, 9.24], [9.06, 0.11, 5.94], [1.95, 2.05, 7.65], [3.62, 6.3, 1.53], [2.16, 4.72, 3.75], [4.4, 6.62, 6.59], [10.42, 5.56, 7.85], [2.68, 10.11, 3.92], [6.02, 1.23, 7.09], [6.6, 7.16, 1.22], [8.89, 1.01, 3.3], [0.18, 8.55, 0.44], [6.62, 8.47, 7.81], [8.33, 1.9, 0.88], [9.96, 0.29, 0.07], [5.74, 1.25, 3.96], [5.09, 3.7, 7.57], [10.45, 9.34, 4.16], [1.94, 4.87, 6.84]], "Zn": [[10.63, 7.99, 5.55], [9.63, 8.24, 10.24], [10.61, 1.76, 9.87], [7.05, 1.48, 2.51], [2.75, 9.02, 2.29], [4.27, 2.52, 3.45], [0.93, 5.14, 5.15], [5.43, 10.19, 3.71], [6.38, 5.08, 8.13], [1.49, 2.97, 3.13], [9.19, 5.16, 9.37], [4.21, 7.7, 8.34]]}}, "density": {"method": "The volume that VASP's r²SCAN+rVV10 gave after the learned potential's quench.", "known_error": "It was 4% from the measured density (root mean square) in 45 oxide glasses and dense films.", "g_per_cm3": 5.94}, "thermal_conductivity": {"method": "Calculated by the harmonic theory of Allen and Feldman, in r²SCAN+rVV10 without spin, by our plane-wave PAW DFT code. That relaxed the cell's atoms again at its volume, to 0.003 eV/Å, and found its force constants by perturbation theory, at 500 eV and Γ. They were interpolated to 4×4×4 wavevectors, with the long-ranged forces of the Born charges. A mode's diffusivity sums its couplings to the others by the heat flux, and we gave that sum's delta function a Gaussian's standard deviation of 0.97 meV, which is four spacings of the lower half of the modes. The modes have Bose–Einstein statistics, and the structure is frozen at every temperature. Anharmonicity, the long free paths of sound waves, any electrons' heat and a film's interfaces are left out.", "known_error": "It usually reads low, and it failed its check on films. For about 55 bulk oxide glasses at room temperature, it gave a median 0.8 of the measured value, and 0.65 to 1.1 for eight in ten. About a quarter of those were measured as diffusivities, which we multiplied by our own heat capacities. For 19 oxide and nitride films the median was 0.8 too, but that range was 0.5 to 1.6, and it predicted the changes between one laboratory's films no better than assuming none. In–Zn and In–Ga–Zn oxides read 0.45 to 0.75, and no oxide of Hf or Zr could be checked. Other temperatures are nearly unchecked, and the cold values can be much lower still, as Si₃N₄'s was at 100 K.", "at_300_k_w_per_m_k": 0.794, "along_x_y_and_z_at_300_k_w_per_m_k": [0.846, 0.752, 0.784], "by_temperature_w_per_m_k": {"100 K": 0.459, "150 K": 0.595, "200 K": 0.687, "250 K": 0.75, "300 K": 0.794, "400 K": 0.848, "500 K": 0.877, "600 K": 0.895}}, "dielectric_response": {"method": "Perturbation theory in r²SCAN+rVV10 by our DFT code, on a shifted 2×2×2 mesh, with the ions' part from the harmonic modes at Γ. One soft mode can dominate that part in a cell.", "known_error": "These weren't themselves checked against measurements. In 356 oxide cells both constants were a median 2% above those of a method in VASP, whose static constant erred by about 25% against measured oxides. That one was 1.6 to 1.8 times too high for five of nine films with much La or Zr, and only 0.4 to 0.6 of the four highest measured constants, those of Nb₂O₅, SrTa₂O₆, LaLuO₃ and a bismuth borate.", "electronic_dielectric_constant": 4.02, "static_dielectric_constant": 13.7, "mean_born_charges_e": {"Ga": 2.95, "In": 3.2, "O": -2.06, "Zn": 2.12}}, "run_times": ["r²SCAN+rVV10 relaxation, perturbation theory with a field and Allen–Feldman sums in our DFT code (104 atoms): 685 s on 16 vCPUs (AMD EPYC)."]}